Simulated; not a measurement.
{"subject": "A step of wet etching: the Al–As bond of AlCl₂(H₂O)–AsH₂, attacked in water by H₂O₂, as an oxidant, with 3 further water molecules", "context": "The cluster is a free molecule that stands for one site of AlAs, with no lattice to hold it. A metal starts with at most four neighbours here, fewer than it has in many solids, and so may react far more easily than its film. Its levels include its uptake of water, which is taken to be fast, so they aren't like for like with a nonmetal's. It can take up only the case's own few waters, which it shares with any second metal, so it may still have too few. The etchant is met in peroxide baths. Clusters and etchants are crossed systematically, so this needn't be a workable etch, and one step's rate isn't a film's etch rate.", "cluster_smiles": "[OH2]->[Al:1]([Cl])([Cl])[AsH2:2]", "etchant_smiles": "[OH:3][OH:4]", "numbered_atoms": "1 is the centre, 2 leaves it, and 3 or an atom like it attacks, and parts from 4. Protons on N, O, S and halogens are free to move, so the names are of the starting forms.", "total_charge": 0, "method": {"search": "A learned potential (OrbMol-v2), with a correction for the solvent that we fitted to DFT, searched at random for the complexes, intermediates and saddles, with protons passing directly or by way of the other molecules. It kept only paths on which the named etchant breaks the named bond, though a water may bind the centre too, and which leave the cluster's other bonds whole. So an attack by another of the molecules, on another bond or on a capping group may be faster. Most of that search ran on a quicker network that we taught to copy the potential, which then refined the lowest. A second search tried more of the waters on each metal, and other ways of sharing them and their protons, at the minima and saddles of the likelier paths, and a third did so again at those that then seemed to decide the barrier. DFT converged those that seemed clearly lower, and ωB97M-V chose among them. B3LYP-D4 binds each of a metal's ligands about 10 kJ/mol more weakly than ωB97M-V. That, and its liking for H₃O⁺, were then allowed for in choosing those forms, the paths and the side wells. All structures are closed shells, so no path by way of radicals, or of the solid's own electrons and holes, was searched.", "structures_and_vibrations": "B3LYP-D4 in PySCF, in a C-PCM continuum of water with SMD's radii (but at least 2 Å for metals), then converged the lowest candidates, followed each saddle downhill to both its ends by relaxations in short steps, and gave the vibrations, by differences of its forces. Its basis is def2-SVP on H to F, and def2-TZVP on heavier atoms without the main groups' f functions, with diffuse functions on N, chalcogens and halogens. Every structure, vibration and energy here is from DFT or beyond. ", "energies": "Final energies are single points by PySCF, in the def2-TZVPD basis with density fitting, in SMD's continuum of water at 25 °C, with SMD18's radii for Br and I and at least 2 Å for each metal. Elements past Kr have def2's scalar-relativistic core potentials, and there is no other relativity, no spin–orbit coupling and no counterpoise correction. The second continuum is C-PCM, with 1.2 times the van der Waals radii (1.32 Å for H, and at least 2.4 Å for metals) and no surface tensions. The values in a vacuum are on the same structures. There most ions with two or more negative charges don't bind their last electrons, which only the basis holds in. CCSD(T) is a composite estimate of its basis limit in a vacuum, with ωB97M-V's solvation energy added: Hartree–Fock in quadruple zeta, MP2's correlation extrapolated from triple and quadruple zeta (both by PySCF), and Psi4's DLPNO-CCSD(T) less its local MP2 in triple zeta, with its normal cut-offs, but for a tight one on pairs and looser ones on triples. The bases are jun-cc-pV(n+d)Z for H, B to F and Al to Cl, cc-pwCVnZ for the d block, and aug-cc-pwCVnZ less its highest diffuse shell for the heavier p block, with core potentials from Cu on. The d block's outer cores and the heavier p block's d shells are correlated, and other cores are frozen. On 14 small reactions of ours, the local approximation was 0.014 eV (0.6% of their mean size) from canonical CCSD(T) on average, and at most 0.04 eV (3%), and bound every complex a little too weakly.", "charges_and_bond_orders": "Charges, Wiberg's bond orders (both in intrinsic atomic orbitals) and frontier levels are ωB97M-V's in SMD. Atoms are numbered by their lines in that point's own structure, and angles are in degrees.", "free_energies": "A free energy adds to each method's energy the zero-point and thermal terms of a rigid rotor and harmonic oscillator, with Grimme's free-rotor entropy for soft modes, at 1 mol/L. Each state is the lowest arrangement that was found for it, with no symmetry number or entropy of conformers, so values are for one bond. Changes of conformer and of hydrogen bonds, the moves of protons away from an intermediate's centre or within the reactants' and products' complexes, and a metal's uptake of water are all taken to be fast.", "barriers_and_rates": "The barrier is the largest rise in free energy along the path, from the separate reactants, their complex, or any intermediate that is reached before that rise's top. B3LYP-D4, with estimated thermal terms, judges which minima off the path are so reached. But where such a minimum seemed deep enough to raise the barrier, and its way in lay within about 30 kJ/mol of that top, ωB97M-V at 25 °C settles it for all methods. Every method's barrier is along the path that is lowest by ωB97M-V, which needn't be its own lowest. Rates are Eyring's, with no tunnelling or recrossing. The continuum is that of pure water at 25 °C at every temperature, which is a rough stand-in for a hot or concentrated bath, and its own entropy is counted in the energy. Bringing molecules together costs a gas's entropy here, so a barrier from the separate reactants probably grows too fast with temperature, by roughly 15 kJ/mol in 100 K, and these rates give no reliable activation energy."}, "known_errors": "These calculations missed their check against measurements, in every method. On 31 measured rates of molecules in water, ωB97M-V's barriers are 13 kJ/mol (17%) off on average, which is over a hundredfold in rate. It orders 49 of 53 clearly different pairs of molecules' rates rightly, but its differences are about as far off as the measured ones are large. Against 19 etch rates of Si, Ge and their compounds, each taken as one site's barrier, it's 27 kJ/mol (30%) off, and orders only 16 of 21 clear pairs rightly, so it doesn't predict selectivities. Its 22 activation energies are 30 kJ/mol (51%) too low on average. No molecule tested an oxidation, fluoride's attack on Si, or any bond of Si or Ge but Si–O, and nothing tested HfO₂, ZrO₂, a low-k film or any III–V compound but AlN. For metals, ωB97M-V's barriers are 15 kJ/mol (29%) too low on average for eight exchanges on dissolved Al and Ga. Against nine etch rates of metals' oxides they are 44 (54%) too low, and order only 8 of 14 clear pairs rightly. In our oxidations by peroxides, ωB97M-V is on average 14 kJ/mol (about 12% of the barrier) above CCSD(T) at 100 highest saddles whose O–O is over 1.7 Å, by up to 49, but on average level with it at 292 shorter ones. So a barrier with a long O–O is probably too high, and its choice between two mechanisms with unlike O–O lengths is unreliable. The products' complex is the lowest oxidised form that was found, which may lie further steps beyond the last saddle. In our own tests, three new searches in place of the one, with an earlier and less thorough way of following them up, moved 102 barriers by 4 kJ/mol (6%) on average, 13 of them by over 10, and by at most 26. Converging and vibrating the structures again in a triple-zeta basis on every atom moved 21 smaller cases' barriers by 1.2 kJ/mol (1.4%) on average, and by at most 4. The forces leave out the grid's response. Adding it, on a finer grid, moved 34 structures' free energies by 0.3 kJ/mol on average (0.4% of a typical barrier), and by at most 3.", "separate_reactants": {"about": "The zero of every level is the cluster alone at 1 mol/L, and the etchant together with its waters at 1 mol/L, each in the continuum. Its metal has taken up no more water there, so the other levels include any that it then binds.", "cluster": {"centre": "Al2", "centre's_charge": 0.99, "centre's_neighbours": [{"atoms": "Al2–As5", "group": "AsH₂, which leaves", "length_ang": 2.432, "bond_order": 0.9, "charge": -0.24}, {"atoms": "Al2–O1", "group": "OH₂", "length_ang": 1.892, "bond_order": 0.38, "charge": -0.7, "hydrogen_bonds_accepted": 0, "angle_from_the_leaving_atom": 106}, {"atoms": "Al2–Cl3", "group": "Cl", "length_ang": 2.174, "bond_order": 0.79, "charge": -0.47, "hydrogen_bonds_accepted": 0, "angle_from_the_leaving_atom": 114}, {"atoms": "Al2–Cl4", "group": "Cl", "length_ang": 2.169, "bond_order": 0.79, "charge": -0.47, "hydrogen_bonds_accepted": 0, "angle_from_the_leaving_atom": 120}], "highest_filled_eV": -8.731, "lowest_empty_eV": 0.503}, "etchant_with_its_waters": {"molecules": "H₂O₂ + 3 H₂O", "highest_filled_eV": -10.452}}, "mechanism": "oxidation in several steps", "lowest_path_found": [{"point": "the reactants' complex", "molecules": "AlAsH₄OCl₂ + H₂O₂ + 3 H₂O", "free_energy_at_25_C_kJ_per_mol": {"ωB97M-V": 3.1, "PBE0-D3(BJ)": -7.4, "r²SCAN-D4": -6.5, "LC-ωPBE-D3(BJ)": -0.5, "ωB97M-V in C-PCM": -2.3}, "energy_without_thermal_terms_by_ωB97M-V_kJ_per_mol": -58.7, "centre": "Al2", "centre's_charge": 0.99, "centre's_neighbours": [{"atoms": "Al2–As5", "group": "AsH₂, which leaves", "length_ang": 2.438, "bond_order": 0.86, "charge": -0.24}, {"atoms": "Al2–O1", "group": "OH₂", "length_ang": 1.827, "bond_order": 0.45, "charge": -0.77, "hydrogen_bonds_accepted": 0, "angle_from_the_leaving_atom": 107}, {"atoms": "Al2–Cl3", "group": "Cl", "length_ang": 2.193, "bond_order": 0.75, "charge": -0.47, "hydrogen_bonds_accepted": 1, "angle_from_the_leaving_atom": 111}, {"atoms": "Al2–Cl4", "group": "Cl", "length_ang": 2.174, "bond_order": 0.79, "charge": -0.47, "hydrogen_bonds_accepted": 0, "angle_from_the_leaving_atom": 118}]}, {"point": "saddle 1", "what": "Between the two ends of its descents, H19 moves from O9 to As5.", "unstable_mode_per_cm": "1094i", "that_mode_mostly_changes": ["O9–H19", "As5–H19"], "free_energy_at_25_C_kJ_per_mol": {"ωB97M-V": 43.2, "PBE0-D3(BJ)": 24.7, "r²SCAN-D4": 19.1, "LC-ωPBE-D3(BJ)": 29.6, "ωB97M-V in C-PCM": 48.1}, "energy_without_thermal_terms_by_ωB97M-V_kJ_per_mol": -9.0, "centre": "Al2", "centre's_charge": 1.04, "centre's_neighbours": [{"atoms": "Al2–As5", "group": "AsH₃, which leaves", "length_ang": 2.459, "bond_order": 0.73, "charge": -0.01}, {"atoms": "Al2–O1", "group": "OH", "length_ang": 1.761, "bond_order": 0.56, "charge": -0.91, "hydrogen_bonds_accepted": 2, "angle_from_the_leaving_atom": 105}, {"atoms": "Al2–Cl3", "group": "Cl", "length_ang": 2.175, "bond_order": 0.79, "charge": -0.47, "hydrogen_bonds_accepted": 0, "angle_from_the_leaving_atom": 112}, {"atoms": "Al2–Cl4", "group": "Cl", "length_ang": 2.178, "bond_order": 0.78, "charge": -0.48, "hydrogen_bonds_accepted": 0, "angle_from_the_leaving_atom": 109}], "other_changing_bonds": [{"atoms": "As5–H19", "length_ang": 1.749, "bond_order": 0.56}, {"atoms": "O9–H19", "length_ang": 1.276, "bond_order": 0.36}]}, {"point": "intermediate 1", "what": "an intermediate with the bond whole, and no new group other than water on the metal", "molecules": "AlAsH₈O₃Cl₂ + H₂O₂ + H₂O", "free_energy_at_25_C_kJ_per_mol": {"ωB97M-V": -53.3, "PBE0-D3(BJ)": -42.4, "r²SCAN-D4": -57.3, "LC-ωPBE-D3(BJ)": -53.6, "ωB97M-V in C-PCM": -67.6}, "energy_without_thermal_terms_by_ωB97M-V_kJ_per_mol": -111.0, "centre": "Al2", "centre's_charge": 1.12, "centre's_neighbours": [{"atoms": "Al2–As5", "group": "AsH₃, which leaves", "length_ang": 2.806, "bond_order": 0.37, "charge": 0.26}, {"atoms": "Al2–O1", "group": "OH₂", "length_ang": 1.926, "bond_order": 0.36, "charge": -0.72, "hydrogen_bonds_accepted": 0, "angle_from_the_leaving_atom": 176}, {"atoms": "Al2–Cl3", "group": "Cl", "length_ang": 2.3, "bond_order": 0.63, "charge": -0.56, "hydrogen_bonds_accepted": 0, "angle_from_the_leaving_atom": 86}, {"atoms": "Al2–Cl4", "group": "Cl", "length_ang": 2.303, "bond_order": 0.62, "charge": -0.56, "hydrogen_bonds_accepted": 0, "angle_from_the_leaving_atom": 86}, {"atoms": "Al2–O9", "group": "OH₂", "length_ang": 1.965, "bond_order": 0.33, "charge": -0.71, "hydrogen_bonds_accepted": 0, "angle_from_the_leaving_atom": 85}, {"atoms": "Al2–O10", "group": "OH", "length_ang": 1.81, "bond_order": 0.49, "charge": -0.92, "hydrogen_bonds_accepted": 1, "angle_from_the_leaving_atom": 88}]}, {"point": "saddle 2", "what": "Between the two ends of its descents, Al2–O6 forms.", "unstable_mode_per_cm": "62i", "that_mode_mostly_changes": ["Al2–O6"], "free_energy_at_25_C_kJ_per_mol": {"ωB97M-V": -13.8, "PBE0-D3(BJ)": -7.7, "r²SCAN-D4": -21.0, "LC-ωPBE-D3(BJ)": -18.4, "ωB97M-V in C-PCM": -13.5}, "energy_without_thermal_terms_by_ωB97M-V_kJ_per_mol": -77.9, "centre": "Al2", "centre's_charge": 1.07, "centre's_neighbours": [{"atoms": "Al2–As5", "group": "AsH₃, which leaves", "length_ang": 2.61, "bond_order": 0.53, "charge": 0.31}, {"atoms": "Al2–O1", "group": "OH₂", "length_ang": 1.925, "bond_order": 0.36, "charge": -0.72, "hydrogen_bonds_accepted": 0, "angle_from_the_leaving_atom": 87}, {"atoms": "Al2–Cl3", "group": "Cl", "length_ang": 2.336, "bond_order": 0.59, "charge": -0.53, "hydrogen_bonds_accepted": 1, "angle_from_the_leaving_atom": 84}, {"atoms": "Al2–Cl4", "group": "Cl", "length_ang": 2.21, "bond_order": 0.73, "charge": -0.5, "hydrogen_bonds_accepted": 0, "angle_from_the_leaving_atom": 101}, {"atoms": "Al2–O6", "group": "OH(O)", "length_ang": 2.863, "bond_order": 0.09, "charge": -0.42, "hydrogen_bonds_accepted": 0, "angle_from_the_leaving_atom": 73}, {"atoms": "Al2–O8", "group": "OH", "length_ang": 1.782, "bond_order": 0.56, "charge": -0.93, "hydrogen_bonds_accepted": 1, "angle_from_the_leaving_atom": 147}]}, {"point": "intermediate 2", "what": "an intermediate with the bond whole, and a new group other than water on the metal", "molecules": "AlAsH₈O₄Cl₂ + 2 H₂O", "free_energy_at_25_C_kJ_per_mol": {"ωB97M-V": -40.7, "PBE0-D3(BJ)": -28.6, "r²SCAN-D4": -45.1, "LC-ωPBE-D3(BJ)": -41.5, "ωB97M-V in C-PCM": -51.6}, "energy_without_thermal_terms_by_ωB97M-V_kJ_per_mol": -97.5, "centre": "Al2", "centre's_charge": 1.08, "centre's_neighbours": [{"atoms": "Al2–As5", "group": "AsH₃, which leaves", "length_ang": 2.743, "bond_order": 0.42, "charge": 0.28}, {"atoms": "Al2–O1", "group": "OH₂", "length_ang": 1.924, "bond_order": 0.36, "charge": -0.71, "hydrogen_bonds_accepted": 0, "angle_from_the_leaving_atom": 175}, {"atoms": "Al2–Cl3", "group": "Cl", "length_ang": 2.277, "bond_order": 0.64, "charge": -0.54, "hydrogen_bonds_accepted": 0, "angle_from_the_leaving_atom": 89}, {"atoms": "Al2–Cl4", "group": "Cl", "length_ang": 2.279, "bond_order": 0.65, "charge": -0.55, "hydrogen_bonds_accepted": 0, "angle_from_the_leaving_atom": 88}, {"atoms": "Al2–O7", "group": "OH(O)", "length_ang": 2.082, "bond_order": 0.29, "charge": -0.39, "hydrogen_bonds_accepted": 0, "angle_from_the_leaving_atom": 83}, {"atoms": "Al2–O10", "group": "OH", "length_ang": 1.81, "bond_order": 0.5, "charge": -0.95, "hydrogen_bonds_accepted": 1, "angle_from_the_leaving_atom": 90}], "imaginary_modes_counted_as_real_per_cm": ["34i"]}, {"point": "saddle 3", "what": "Between the two ends of its descents, H11 moves from O10 to O1 and H21 moves from O6 to O10.", "unstable_mode_per_cm": "252i", "that_mode_mostly_changes": ["O6–H21", "O10–H21", "O1–H11"], "free_energy_at_25_C_kJ_per_mol": {"ωB97M-V": -12.8, "PBE0-D3(BJ)": -5.7, "r²SCAN-D4": -25.1, "LC-ωPBE-D3(BJ)": -15.3, "ωB97M-V in C-PCM": -22.7}, "energy_without_thermal_terms_by_ωB97M-V_kJ_per_mol": -65.1, "centre": "Al2", "centre's_charge": 1.09, "centre's_neighbours": [{"atoms": "Al2–As5", "group": "AsH₃, which leaves", "length_ang": 2.753, "bond_order": 0.4, "charge": 0.27}, {"atoms": "Al2–O1", "group": "OH", "length_ang": 1.822, "bond_order": 0.49, "charge": -0.93, "hydrogen_bonds_accepted": 1, "angle_from_the_leaving_atom": 89}, {"atoms": "Al2–Cl3", "group": "Cl", "length_ang": 2.347, "bond_order": 0.57, "charge": -0.54, "hydrogen_bonds_accepted": 1, "angle_from_the_leaving_atom": 87}, {"atoms": "Al2–Cl4", "group": "Cl", "length_ang": 2.298, "bond_order": 0.63, "charge": -0.56, "hydrogen_bonds_accepted": 0, "angle_from_the_leaving_atom": 87}, {"atoms": "Al2–O6", "group": "O(O)", "length_ang": 1.945, "bond_order": 0.39, "charge": -0.51, "hydrogen_bonds_accepted": 1, "angle_from_the_leaving_atom": 85}, {"atoms": "Al2–O8", "group": "OH₂", "length_ang": 1.943, "bond_order": 0.35, "charge": -0.7, "hydrogen_bonds_accepted": 0, "angle_from_the_leaving_atom": 176}], "other_changing_bonds": [{"atoms": "O1–H11", "length_ang": 1.51, "bond_order": 0.2}, {"atoms": "O6–H21", "length_ang": 1.341, "bond_order": 0.3}, {"atoms": "O10–H11", "length_ang": 1.041, "bond_order": 0.63}, {"atoms": "O10–H21", "length_ang": 1.115, "bond_order": 0.53}]}, {"point": "intermediate 3", "what": "an intermediate with the bond whole, and a new group other than water on the metal", "molecules": "AlAsH₈O₄Cl₂ + 2 H₂O", "free_energy_at_25_C_kJ_per_mol": {"ωB97M-V": -43.7, "PBE0-D3(BJ)": -32.4, "r²SCAN-D4": -50.1, "LC-ωPBE-D3(BJ)": -44.1, "ωB97M-V in C-PCM": -52.7}, "energy_without_thermal_terms_by_ωB97M-V_kJ_per_mol": -105.2, "centre": "Al2", "centre's_charge": 1.08, "centre's_neighbours": [{"atoms": "Al2–As5", "group": "AsH₃, which leaves", "length_ang": 2.763, "bond_order": 0.39, "charge": 0.27}, {"atoms": "Al2–O1", "group": "OH₂", "length_ang": 1.931, "bond_order": 0.36, "charge": -0.72, "hydrogen_bonds_accepted": 0, "angle_from_the_leaving_atom": 86}, {"atoms": "Al2–Cl3", "group": "Cl", "length_ang": 2.287, "bond_order": 0.63, "charge": -0.52, "hydrogen_bonds_accepted": 1, "angle_from_the_leaving_atom": 175}, {"atoms": "Al2–Cl4", "group": "Cl", "length_ang": 2.274, "bond_order": 0.65, "charge": -0.54, "hydrogen_bonds_accepted": 0, "angle_from_the_leaving_atom": 86}, {"atoms": "Al2–O6", "group": "O(O)", "length_ang": 1.87, "bond_order": 0.46, "charge": -0.58, "hydrogen_bonds_accepted": 1, "angle_from_the_leaving_atom": 79}, {"atoms": "Al2–O8", "group": "OH₂", "length_ang": 1.957, "bond_order": 0.35, "charge": -0.71, "hydrogen_bonds_accepted": 0, "angle_from_the_leaving_atom": 85}]}, {"point": "saddle 4", "what": "Between the two ends of its descents, As5–O6 forms, Al2–As5 breaks and O6–O7 breaks.", "unstable_mode_per_cm": "524i", "that_mode_mostly_changes": ["O6–O7", "As5–O6"], "free_energy_at_25_C_kJ_per_mol": {"ωB97M-V": 32.9, "PBE0-D3(BJ)": 28.0, "r²SCAN-D4": -19.9, "LC-ωPBE-D3(BJ)": 55.1, "ωB97M-V in C-PCM": 22.3}, "energy_without_thermal_terms_by_ωB97M-V_kJ_per_mol": -27.7, "centre": "Al2", "centre's_charge": 1.13, "centre's_neighbours": [{"atoms": "Al2–As5", "group": "AsH₃(O), which leaves", "length_ang": 2.981, "bond_order": 0.2, "charge": 0.41}, {"atoms": "Al2–O1", "group": "OH₂", "length_ang": 1.96, "bond_order": 0.34, "charge": -0.72, "hydrogen_bonds_accepted": 0, "angle_from_the_leaving_atom": 88}, {"atoms": "Al2–Cl3", "group": "Cl", "length_ang": 2.222, "bond_order": 0.72, "charge": -0.51, "hydrogen_bonds_accepted": 0, "angle_from_the_leaving_atom": 165}, {"atoms": "Al2–Cl4", "group": "Cl", "length_ang": 2.237, "bond_order": 0.7, "charge": -0.52, "hydrogen_bonds_accepted": 0, "angle_from_the_leaving_atom": 87}, {"atoms": "Al2–O6", "group": "O(As)(O)", "length_ang": 1.845, "bond_order": 0.46, "charge": -0.61, "hydrogen_bonds_accepted": 0, "angle_from_the_leaving_atom": 50}, {"atoms": "Al2–O9", "group": "OH₂", "length_ang": 1.975, "bond_order": 0.34, "charge": -0.72, "hydrogen_bonds_accepted": 0, "angle_from_the_leaving_atom": 88}], "other_changing_bonds": [{"atoms": "As5–O6", "length_ang": 2.282, "bond_order": 0.33}, {"atoms": "O6–O7", "length_ang": 1.744, "bond_order": 0.69}]}, {"point": "the products' complex", "molecules": "AlAsH₄O₂Cl₂ + 4 H₂O", "free_energy_at_25_C_kJ_per_mol": {"ωB97M-V": -399.6, "PBE0-D3(BJ)": -391.0, "r²SCAN-D4": -404.2, "LC-ωPBE-D3(BJ)": -396.6, "ωB97M-V in C-PCM": -397.3}, "energy_without_thermal_terms_by_ωB97M-V_kJ_per_mol": -462.1, "centre": "Al2", "centre's_charge": 1.22, "centre's_neighbours": [{"atoms": "Al2–As5", "group": "AsH₂(O), which leaves", "length_ang": 3.241, "bond_order": 0.04, "charge": 0.59}, {"atoms": "Al2–O1", "group": "OH₂", "length_ang": 1.816, "bond_order": 0.46, "charge": -0.77, "hydrogen_bonds_accepted": 0}, {"atoms": "Al2–Cl3", "group": "Cl", "length_ang": 2.16, "bond_order": 0.81, "charge": -0.47, "hydrogen_bonds_accepted": 0}, {"atoms": "Al2–Cl4", "group": "Cl", "length_ang": 2.159, "bond_order": 0.8, "charge": -0.47, "hydrogen_bonds_accepted": 0}, {"atoms": "Al2–O6", "group": "O(As)", "length_ang": 1.743, "bond_order": 0.57, "charge": -0.95, "hydrogen_bonds_accepted": 2}]}], "barrier": {"at_25_C_kJ_per_mol": {"ωB97M-V": 86.2, "PBE0-D3(BJ)": 70.4, "r²SCAN-D4": 37.4, "LC-ωPBE-D3(BJ)": 108.7, "ωB97M-V in C-PCM": 89.8}, "range_over_the_methods_kJ_per_mol": 71.3, "that_range_as_percent_of_ωB97M-V's_barrier": 83, "by_ωB97M-V_it_runs": "from intermediate 1 to saddle 4", "its_parts_by_ωB97M-V_kJ_per_mol": {"energy_in_a_vacuum": 68.7, "the_continuum": 14.6, "zero_point_energy": -1.3, "thermal_enthalpy": -2.9, "minus_T_times_entropy": 7.1}, "the_same_rise_by_the_structures'_B3LYP-D4_kJ_per_mol": 53.9}, "rates": [{"celsius": 25, "barrier_by_ωB97M-V_kJ_per_mol": 86.2, "log10_of_the_rate_per_second_with_1_mol_per_L_of_etchant": {"ωB97M-V": -2.3, "PBE0-D3(BJ)": 0.5, "r²SCAN-D4": 6.2, "LC-ωPBE-D3(BJ)": -6.2, "ωB97M-V in C-PCM": -2.9}}, {"celsius": 80, "barrier_by_ωB97M-V_kJ_per_mol": 87.3, "log10_of_the_rate_per_second_with_1_mol_per_L_of_etchant": {"ωB97M-V": 0.0, "PBE0-D3(BJ)": 2.3, "r²SCAN-D4": 7.2, "LC-ωPBE-D3(BJ)": -3.4, "ωB97M-V in C-PCM": -0.6}}], "another_path": {"mechanism": "oxidation in several steps", "points": ["the reactants' complex", {"point": "saddle 5", "what": "Between the two ends of its descents, Al2–O6 forms.", "unstable_mode_per_cm": "68i", "that_mode_mostly_changes": ["Al2–O6"], "free_energy_at_25_C_kJ_per_mol": {"ωB97M-V": 12.3, "PBE0-D3(BJ)": 12.6, "r²SCAN-D4": 7.0, "LC-ωPBE-D3(BJ)": 13.9, "ωB97M-V in C-PCM": 6.1}, "energy_without_thermal_terms_by_ωB97M-V_kJ_per_mol": -48.2, "centre": "Al2", "centre's_charge": 0.94, "centre's_neighbours": [{"atoms": "Al2–As5", "group": "AsH₂, which leaves", "length_ang": 2.452, "bond_order": 0.86, "charge": -0.26}, {"atoms": "Al2–O1", "group": "OH₂", "length_ang": 1.853, "bond_order": 0.42, "charge": -0.75, "hydrogen_bonds_accepted": 1, "angle_from_the_leaving_atom": 118}, {"atoms": "Al2–Cl3", "group": "Cl", "length_ang": 2.187, "bond_order": 0.77, "charge": -0.48, "hydrogen_bonds_accepted": 0, "angle_from_the_leaving_atom": 125}, {"atoms": "Al2–Cl4", "group": "Cl", "length_ang": 2.258, "bond_order": 0.67, "charge": -0.53, "hydrogen_bonds_accepted": 0, "angle_from_the_leaving_atom": 100}, {"atoms": "Al2–O6", "group": "OH(O)", "length_ang": 2.463, "bond_order": 0.16, "charge": -0.38, "hydrogen_bonds_accepted": 0, "angle_from_the_leaving_atom": 81}], "other_imaginary_modes_counted_as_real_per_cm": ["17i"]}, {"point": "intermediate 4", "what": "an intermediate with the bond whole, and a new group other than water on the metal", "molecules": "AlAsH₆O₃Cl₂ + 3 H₂O", "free_energy_at_25_C_kJ_per_mol": {"ωB97M-V": 7.7, "PBE0-D3(BJ)": 8.0, "r²SCAN-D4": -1.6, "LC-ωPBE-D3(BJ)": 10.5, "ωB97M-V in C-PCM": -1.7}, "energy_without_thermal_terms_by_ωB97M-V_kJ_per_mol": -51.3, "centre": "Al2", "centre's_charge": 0.97, "centre's_neighbours": [{"atoms": "Al2–As5", "group": "AsH₂, which leaves", "length_ang": 2.469, "bond_order": 0.84, "charge": -0.28}, {"atoms": "Al2–O1", "group": "OH₂", "length_ang": 1.838, "bond_order": 0.44, "charge": -0.75, "hydrogen_bonds_accepted": 0, "angle_from_the_leaving_atom": 125}, {"atoms": "Al2–Cl3", "group": "Cl", "length_ang": 2.289, "bond_order": 0.64, "charge": -0.55, "hydrogen_bonds_accepted": 0, "angle_from_the_leaving_atom": 96}, {"atoms": "Al2–Cl4", "group": "Cl", "length_ang": 2.232, "bond_order": 0.7, "charge": -0.48, "hydrogen_bonds_accepted": 1, "angle_from_the_leaving_atom": 121}, {"atoms": "Al2–O6", "group": "OH(O)", "length_ang": 2.14, "bond_order": 0.27, "charge": -0.38, "hydrogen_bonds_accepted": 0, "angle_from_the_leaving_atom": 86}]}, {"point": "saddle 6", "what": "Between the two ends of its descents, As5–O7 forms, Al2–As5 breaks, O6–O7 breaks, H18 moves from O8 to O6 and H20 moves from O9 to O8.", "unstable_mode_per_cm": "491i", "that_mode_mostly_changes": ["O6–O7", "As5–O7"], "free_energy_at_25_C_kJ_per_mol": {"ωB97M-V": 49.1, "PBE0-D3(BJ)": 40.9, "r²SCAN-D4": -0.5, "LC-ωPBE-D3(BJ)": 68.2, "ωB97M-V in C-PCM": 38.5}, "energy_without_thermal_terms_by_ωB97M-V_kJ_per_mol": -18.6, "centre": "Al2", "centre's_charge": 1.0, "centre's_neighbours": [{"atoms": "Al2–As5", "group": "AsH₂, which leaves", "length_ang": 2.587, "bond_order": 0.63, "charge": -0.27}, {"atoms": "Al2–O1", "group": "OH₂", "length_ang": 1.931, "bond_order": 0.36, "charge": -0.71, "hydrogen_bonds_accepted": 1, "angle_from_the_leaving_atom": 164}, {"atoms": "Al2–Cl3", "group": "Cl", "length_ang": 2.31, "bond_order": 0.62, "charge": -0.57, "hydrogen_bonds_accepted": 0, "angle_from_the_leaving_atom": 92}, {"atoms": "Al2–Cl4", "group": "Cl", "length_ang": 2.27, "bond_order": 0.66, "charge": -0.54, "hydrogen_bonds_accepted": 0, "angle_from_the_leaving_atom": 98}, {"atoms": "Al2–O7", "group": "OH(O)", "length_ang": 1.999, "bond_order": 0.3, "charge": -0.4, "hydrogen_bonds_accepted": 0, "angle_from_the_leaving_atom": 76}, {"atoms": "Al2–O9", "group": "OH₂", "length_ang": 1.969, "bond_order": 0.33, "charge": -0.72, "hydrogen_bonds_accepted": 0, "angle_from_the_leaving_atom": 92}], "other_changing_bonds": [{"atoms": "As5–O7", "length_ang": 2.862, "bond_order": 0.12}, {"atoms": "O6–O7", "length_ang": 1.625, "bond_order": 0.85}]}, "the products' complex"], "barrier_at_25_C_kJ_per_mol": {"ωB97M-V": 49.1, "PBE0-D3(BJ)": 48.3, "r²SCAN-D4": 13.5, "LC-ωPBE-D3(BJ)": 68.6, "ωB97M-V in C-PCM": 40.9}}, "other_minima": [{"point": "intermediate 5", "what": "an intermediate with the bond whole, and a new group other than water on the metal", "molecules": "AlAsH₃O₂Cl₂⁻ + H₃O⁺ + 3 H₂O", "free_energy_at_25_C_kJ_per_mol": {"ωB97M-V": 16.9, "PBE0-D3(BJ)": 5.4, "r²SCAN-D4": 3.5, "LC-ωPBE-D3(BJ)": 15.2, "ωB97M-V in C-PCM": 9.8}, "energy_without_thermal_terms_by_ωB97M-V_kJ_per_mol": -42.1, "centre": "Al2", "centre's_charge": 0.96, "centre's_neighbours": [{"atoms": "Al2–As5", "group": "AsH₂, which leaves", "length_ang": 2.446, "bond_order": 0.85, "charge": -0.25}, {"atoms": "Al2–Cl3", "group": "Cl", "length_ang": 2.178, "bond_order": 0.78, "charge": -0.48, "hydrogen_bonds_accepted": 0, "angle_from_the_leaving_atom": 118}, {"atoms": "Al2–Cl4", "group": "Cl", "length_ang": 2.203, "bond_order": 0.73, "charge": -0.48, "hydrogen_bonds_accepted": 1, "angle_from_the_leaving_atom": 111}, {"atoms": "Al2–O6", "group": "O(O)", "length_ang": 1.804, "bond_order": 0.5, "charge": -0.55, "hydrogen_bonds_accepted": 1, "angle_from_the_leaving_atom": 103}]}], "ways_into_side_wells": [{"from": "intermediate 3", "to": "intermediate 5", "point": "saddle 7", "what": "Between the two ends of its descents, H21 moves from As5 to O10.", "unstable_mode_per_cm": "1038i", "that_mode_mostly_changes": ["O10–H21", "As5–H21"], "free_energy_at_25_C_kJ_per_mol": {"ωB97M-V": 51.8, "PBE0-D3(BJ)": 35.4, "r²SCAN-D4": 28.9, "LC-ωPBE-D3(BJ)": 39.3, "ωB97M-V in C-PCM": 52.4}, "energy_without_thermal_terms_by_ωB97M-V_kJ_per_mol": 6.5, "centre": "Al2", "centre's_charge": 1.0, "centre's_neighbours": [{"atoms": "Al2–As5", "group": "AsH₃, which leaves", "length_ang": 2.453, "bond_order": 0.74, "charge": 0.06}, {"atoms": "Al2–Cl3", "group": "Cl", "length_ang": 2.162, "bond_order": 0.8, "charge": -0.46, "hydrogen_bonds_accepted": 0, "angle_from_the_leaving_atom": 112}, {"atoms": "Al2–Cl4", "group": "Cl", "length_ang": 2.161, "bond_order": 0.81, "charge": -0.46, "hydrogen_bonds_accepted": 0, "angle_from_the_leaving_atom": 114}, {"atoms": "Al2–O6", "group": "O(O)", "length_ang": 1.799, "bond_order": 0.49, "charge": -0.55, "hydrogen_bonds_accepted": 2, "angle_from_the_leaving_atom": 98}], "other_changing_bonds": [{"atoms": "As5–H21", "length_ang": 1.701, "bond_order": 0.62}, {"atoms": "O10–H21", "length_ang": 1.344, "bond_order": 0.31}]}, {"from": "intermediate 4", "to": "intermediate 5", "point": "saddle 8", "what": "Between the two ends of its descents, H16 moves from O7 to O8.", "unstable_mode_per_cm": "85i", "that_mode_mostly_changes": ["O8–H16"], "free_energy_at_25_C_kJ_per_mol": {"ωB97M-V": 57.3, "PBE0-D3(BJ)": 55.0, "r²SCAN-D4": 54.0, "LC-ωPBE-D3(BJ)": 58.5, "ωB97M-V in C-PCM": 68.9}, "energy_without_thermal_terms_by_ωB97M-V_kJ_per_mol": 1.9, "centre": "Al2", "centre's_charge": 0.95, "centre's_neighbours": [{"atoms": "Al2–As5", "group": "AsH₂, which leaves", "length_ang": 2.428, "bond_order": 0.9, "charge": -0.23}, {"atoms": "Al2–Cl3", "group": "Cl", "length_ang": 2.163, "bond_order": 0.81, "charge": -0.46, "hydrogen_bonds_accepted": 0, "angle_from_the_leaving_atom": 119}, {"atoms": "Al2–Cl4", "group": "Cl", "length_ang": 2.179, "bond_order": 0.77, "charge": -0.46, "hydrogen_bonds_accepted": 1, "angle_from_the_leaving_atom": 114}, {"atoms": "Al2–O7", "group": "OH(O)", "length_ang": 1.916, "bond_order": 0.35, "charge": -0.36, "hydrogen_bonds_accepted": 0, "angle_from_the_leaving_atom": 111}], "other_changing_bonds": [{"atoms": "O8–H16", "length_ang": 2.675, "bond_order": 0}]}], "net_reaction": {"about": "That bond's reaction with the neutral reagent, between separate molecules in the continuum with no explicit water, each at 1 mol/L but for water, which is pure. The form of [OH2]->[Al]([Cl])([Cl])[O][AsH2] that is used has OH(Al) and OH(Al)(As) in place of the named form's O(Al)(As) and OH₂(Al), since none was found that is clearly lower by ωB97M-V. The path's own products may differ from these, as by taking up water. Against eight measured equilibria, ωB97M-V's net reactions are 28 kJ/mol (109%) too favourable for the four in which HF replaces a borate's OH, and 6 (47%) off on average for the rest.", "smiles": "OO + [OH2]->[Al]([Cl])([Cl])[AsH2] >> O + [OH2]->[Al]([Cl])([Cl])[O][AsH2]", "free_energy_at_25_C_kJ_per_mol": {"ωB97M-V": -397.5, "PBE0-D3(BJ)": -374.9, "r²SCAN-D4": -384.5, "LC-ωPBE-D3(BJ)": -389.0, "CCSD(T)": -402.1, "ωB97M-V in C-PCM": -381.1}, "energy_without_thermal_terms_by_ωB97M-V_kJ_per_mol": -410.5}, "other_saddles_or_held_points": {"about": "These are the structures' own B3LYP-D4 energies, with no thermal terms, above the reactants' complex. None is on the paths above.", "list": [{"between": ["intermediate 3", "a side reaction's product"], "is_a_saddle": true, "energy_kJ_per_mol": 4.9, "changing_bonds_ang": ["Al–As 3.72", "Al–O 1.98", "O–H 1.34", "O–H 1.05", "O–H 1.12", "O–H 1.49"]}, {"between": ["the reactants' complex", "the products' complex"], "is_a_saddle": true, "energy_kJ_per_mol": 58.5, "changing_bonds_ang": ["Al–As 2.57", "Al–O 1.97", "As–O 2.81", "O–O 1.68"]}, {"between": ["intermediate 4", "intermediate 3"], "is_a_saddle": true, "energy_kJ_per_mol": 64.1, "changing_bonds_ang": ["As–H 1.84", "O–H 1.19", "O–H 1.03", "O–H 1.55"]}]}, "starts_in_the_search": 23057, "doubts": ["Some of these results are doubtful; see the notes after them."], "series": ["AlCl₂(H₂O) bound to an element of group V, in which what changes is the group that leaves", "AlCl₂(H₂O)–AsH₂ with each etchant"], "structures_ang": {"the separate cluster": ["O 1.563 0.626 0.240", "Al -0.317 0.415 0.195", "Cl -1.082 2.288 -0.600", "Cl -0.775 0.290 2.311", "As -0.726 -1.506 -1.238", "H 2.083 0.505 -0.577", "H 2.002 1.318 0.768", "H -2.233 -1.429 -0.996", "H -0.516 -2.506 -0.104"], "the reactants' complex": ["O 0.028 0.727 -1.506", "Al -1.733 0.667 -1.022", "Cl -2.301 -1.451 -1.050", "Cl -2.835 1.675 -2.602", "As -1.878 1.565 1.240", "O 0.417 -0.156 3.017", "O 1.405 -0.260 1.977", "O 1.413 -1.380 -2.067", "O 0.557 -2.282 0.404", "O 1.543 1.861 0.233", "H 0.654 1.218 -0.861", "H 0.532 -0.104 -1.814", "H -1.780 3.035 0.856", "H -3.398 1.566 1.331", "H -0.281 0.415 2.609", "H 1.086 -1.030 1.429", "H 1.220 -1.878 -1.240", "H 1.075 -1.934 -2.788", "H 0.659 -3.174 0.771", "H -0.393 -2.193 0.197", "H 1.543 1.159 0.929", "H 2.468 1.954 -0.043"], "saddle 1": ["O -0.800 -0.358 1.839", "Al -2.102 -1.000 0.843", "Cl -4.044 -0.529 1.702", "Cl -1.924 -3.159 0.617", "As -1.781 0.052 -1.357", "O 2.628 0.167 -0.479", "O 2.791 1.345 0.334", "O 1.629 -1.480 1.306", "O 0.966 0.724 -2.431", "O 0.264 1.988 0.888", "H -0.154 1.159 1.234", "H -0.914 -0.339 2.801", "H -2.597 -0.740 -2.348", "H -2.612 1.311 -1.337", "H 2.269 -0.519 0.170", "H 1.611 0.486 -1.689", "H 0.735 -1.105 1.517", "H 1.457 -2.377 0.980", "H -0.202 0.423 -2.013", "H 1.167 0.129 -3.175", "H -0.230 2.197 0.080", "H 1.844 1.625 0.515"], "intermediate 1": ["O 0.034 -1.043 -1.882", "Al -1.080 -0.272 -0.513", "Cl -2.640 -1.963 -0.509", "Cl -2.191 0.973 -2.100", "As -2.731 0.994 1.371", "O 2.340 -0.606 1.207", "O 2.348 0.831 1.088", "O 2.593 -1.302 -1.448", "O 0.075 1.302 -0.299", "O -0.142 -0.980 0.863", "H -0.103 -0.719 -2.786", "H 1.035 -1.125 -1.733", "H -2.898 0.372 2.743", "H -2.466 2.409 1.847", "H 1.330 -0.821 1.119", "H -4.205 1.176 1.076", "H 2.667 -1.061 -0.493", "H 3.115 -0.635 -1.921", "H 0.182 1.909 -1.048", "H 0.942 1.226 0.179", "H 2.304 1.134 2.014", "H -0.509 -1.798 1.224"], "saddle 2": ["O 1.299 -0.700 -1.447", "Al 1.438 0.223 0.237", "Cl 1.064 1.138 2.352", "Cl 3.633 0.011 0.386", "As 0.665 -2.003 1.360", "O -1.392 0.027 -0.142", "O -1.568 1.188 -0.983", "O 0.951 1.716 -0.606", "O -2.119 0.868 2.301", "O -0.664 -0.298 -3.104", "H 0.549 -0.534 -2.112", "H 1.515 -1.645 -1.490", "H 1.504 -2.500 2.507", "H 0.549 -3.268 0.548", "H -1.763 0.334 0.732", "H -0.687 -1.987 2.019", "H 1.004 2.508 -0.052", "H -0.638 1.580 -0.921", "H -2.571 1.726 2.305", "H -1.188 1.075 2.525", "H -1.176 0.321 -2.534", "H -0.405 0.221 -3.882"], "intermediate 2": ["O -0.708 -0.523 1.560", "Al 0.765 0.388 0.722", "Cl -0.616 2.087 0.094", "Cl 1.579 1.415 2.587", "As 2.778 1.592 -0.700", "O 1.012 -1.545 -1.516", "O 0.257 -0.364 -1.152", "O -3.234 -0.091 0.842", "O -2.170 -1.181 -1.460", "O 1.765 -1.115 0.851", "H -0.596 -1.479 1.687", "H -1.665 -0.354 1.324", "H 2.850 1.483 -2.208", "H 2.953 3.090 -0.598", "H -3.461 0.853 0.817", "H -2.693 -0.796 -0.720", "H -3.937 -0.518 1.359", "H 4.211 1.205 -0.405", "H -2.570 -0.833 -2.273", "H -0.714 -0.664 -1.268", "H 2.692 -0.991 1.095", "H 1.504 -1.660 -0.639"], "saddle 3": ["O -1.041 -0.381 1.155", "Al 0.665 0.158 0.810", "Cl 2.748 1.077 0.239", "Cl 1.452 -0.580 2.839", "As 0.125 2.558 2.049", "O -0.074 0.995 -0.782", "O 0.736 1.006 -1.981", "O 1.128 -1.473 -0.139", "O -0.598 -2.448 -1.966", "O -2.062 -0.359 -1.091", "H -1.898 -0.537 -0.079", "H -1.204 -0.795 2.012", "H -0.966 2.601 3.098", "H -0.316 3.774 1.262", "H -0.876 -3.366 -1.811", "H 1.204 3.236 2.864", "H 2.024 -1.542 -0.506", "H 1.629 1.184 -1.605", "H -0.275 -2.426 -2.882", "H 0.502 -1.837 -0.826", "H -1.189 0.333 -1.128", "H -1.715 -1.178 -1.532"], "intermediate 3": ["O 1.324 -0.671 -1.458", "Al 0.950 0.363 0.129", "Cl 1.344 2.397 -0.840", "Cl 3.061 -0.066 0.860", "As 0.239 -2.032 1.310", "O -0.880 0.323 -0.254", "O -1.394 1.212 -1.287", "O 0.556 1.157 1.875", "O -2.047 0.813 2.101", "O -0.555 -0.479 -3.250", "H 0.665 -0.630 -2.226", "H 2.223 -0.666 -1.820", "H -1.165 -2.592 1.287", "H 0.499 -2.196 2.790", "H -1.860 0.611 1.146", "H 0.960 -3.276 0.842", "H -0.406 1.107 2.159", "H -0.728 1.939 -1.307", "H -2.582 1.622 2.099", "H 1.108 0.886 2.626", "H -0.302 -0.034 -4.074", "H -1.009 0.211 -2.707"], "saddle 4": ["O -0.052 2.248 0.192", "Al 0.758 0.647 -0.596", "Cl 2.522 0.712 0.754", "Cl 1.244 1.839 -2.425", "As -1.877 0.062 -1.860", "O -0.678 -0.318 0.045", "O -0.212 -0.901 1.620", "O 1.249 -2.799 0.372", "O 1.479 -0.965 -1.481", "O -0.718 1.546 2.614", "H 0.441 3.082 0.139", "H -0.322 2.113 1.158", "H -2.062 0.674 -3.242", "H -3.159 0.537 -1.225", "H -1.050 -1.367 1.779", "H 2.077 -2.997 0.835", "H 0.756 -2.165 0.960", "H -2.273 -1.358 -2.180", "H 1.009 -1.235 -2.287", "H 1.448 -1.757 -0.853", "H -0.077 1.804 3.294", "H -0.502 0.600 2.388"], "the products' complex": ["O 0.619 1.269 -1.076", "Al 0.471 1.373 0.731", "Cl 2.451 1.809 1.474", "Cl -0.900 2.994 1.128", "As -0.488 -0.721 3.012", "O -0.131 -0.163 1.292", "O -1.593 0.783 -2.286", "O -2.235 -0.928 -0.299", "O 2.199 -0.577 -1.906", "O 1.239 -2.185 0.038", "H 0.711 -1.491 0.507", "H 1.289 0.586 -1.446", "H 0.847 -0.284 3.625", "H -1.177 0.565 3.481", "H -1.501 -0.673 0.314", "H -2.192 1.545 -2.308", "H -3.049 -0.737 0.191", "H -1.965 0.166 -1.599", "H -0.252 1.138 -1.603", "H 3.137 -0.394 -1.744", "H 0.585 -2.817 -0.296", "H 1.935 -1.258 -1.229"], "saddle 5": ["O 0.837 -0.493 -0.642", "Al 1.132 0.300 1.007", "Cl 2.085 -1.147 2.341", "Cl 2.903 1.549 0.374", "As -0.416 2.059 1.731", "O -0.874 -1.090 1.341", "O -0.863 -2.319 0.591", "O -1.185 0.365 -1.963", "O 2.934 -0.737 -2.177", "O -2.914 0.232 0.172", "H 1.632 -0.626 -1.253", "H 0.055 -0.131 -1.202", "H -1.129 1.251 2.810", "H 0.574 2.669 2.720", "H -1.661 -0.610 0.958", "H -0.228 -2.100 -0.123", "H -1.890 0.379 -1.272", "H -1.074 1.289 -2.234", "H 3.576 -0.131 -1.768", "H 3.354 -1.612 -2.133", "H -3.059 1.088 0.607", "H -3.789 -0.186 0.116"], "intermediate 4": ["O -0.725 -0.089 -1.185", "Al -0.332 1.037 0.213", "Cl -1.498 2.775 -0.714", "Cl -1.704 0.702 1.942", "As 1.780 2.285 0.496", "O 0.751 -0.652 0.957", "O 0.044 -1.791 1.495", "O 2.372 -0.198 2.923", "O -0.373 -2.669 -1.105", "O -2.357 0.631 -3.103", "H -1.338 0.174 -1.941", "H -0.591 -1.092 -1.199", "H 1.846 2.702 -0.970", "H 2.756 1.130 0.296", "H 1.408 -0.431 1.707", "H -0.742 -1.358 1.904", "H 2.738 0.699 2.847", "H 1.885 -0.197 3.763", "H -1.181 -3.165 -1.310", "H -0.301 -2.682 -0.127", "H -2.485 1.575 -2.904", "H -1.952 0.614 -3.985"], "saddle 6": ["O 1.504 -0.733 -0.006", "Al 0.813 0.818 0.916", "Cl 1.954 0.082 2.785", "Cl 2.375 2.318 0.236", "As -0.645 2.432 2.317", "O -0.980 -1.801 0.875", "O -0.823 -0.251 1.337", "O -1.569 -0.831 -1.651", "O -0.186 1.232 -0.730", "O 1.044 -1.249 -2.502", "H 1.399 -0.892 -1.005", "H 2.350 -1.105 0.288", "H -2.007 2.400 1.631", "H -1.113 1.591 3.500", "H -0.042 -1.956 0.634", "H -0.979 -0.353 2.297", "H -2.484 -0.783 -1.965", "H -1.581 -1.326 -0.798", "H 0.348 1.594 -1.455", "H -0.784 0.531 -1.124", "H 1.338 -0.563 -3.122", "H 0.067 -1.156 -2.458"], "intermediate 5": ["O 0.078 -1.057 3.076", "Al 0.760 -1.490 -1.498", "Cl 0.388 -2.599 -3.335", "Cl 2.219 0.092 -1.971", "As 1.467 -2.757 0.472", "O -0.784 -0.734 -0.951", "O -1.515 0.024 -1.947", "O -1.379 0.184 1.329", "O -0.135 2.365 -1.579", "O -0.655 2.630 1.094", "H 0.698 -0.465 3.533", "H 0.644 -1.633 2.516", "H 2.850 -3.107 -0.064", "H 0.847 -4.081 0.045", "H -1.111 1.177 1.291", "H -1.115 0.927 -1.859", "H -0.802 -0.276 2.034", "H -1.135 -0.220 0.406", "H 0.754 1.997 -1.743", "H -0.237 3.094 -2.211", "H -0.459 2.666 0.125", "H -1.377 3.263 1.237"], "saddle 7": ["O -1.613 0.886 2.542", "Al 1.664 -0.107 -1.658", "Cl 2.072 -1.800 -2.940", "Cl 2.799 1.618 -2.295", "As 1.920 -0.667 0.717", "O -0.097 0.258 -1.656", "O -0.538 0.642 -2.986", "O -1.752 -1.680 -0.620", "O -0.894 2.130 0.217", "O -0.738 -1.555 1.874", "H -1.328 1.383 1.732", "H -1.108 1.276 3.272", "H 3.079 -1.612 0.878", "H 2.467 0.542 1.428", "H -1.580 -2.514 -1.083", "H -0.681 1.601 -2.885", "H -1.164 -1.017 -1.057", "H -1.174 -1.686 0.984", "H -0.599 1.465 -0.449", "H -0.140 2.732 0.314", "H 0.499 -1.217 1.472", "H -1.093 -0.677 2.200"], "saddle 8": ["O 0.080 -2.212 -0.220", "Al 1.682 1.628 -0.109", "Cl 2.037 3.646 0.583", "Cl 1.890 1.535 -2.277", "As 2.716 -0.229 1.064", "O -0.798 1.583 1.319", "O -0.229 1.541 0.005", "O -3.139 -0.333 -0.498", "O -0.831 -0.546 -2.261", "O -0.724 -0.902 2.004", "H -0.211 -1.659 -0.981", "H 1.034 -2.038 -0.142", "H 2.437 0.360 2.443", "H 4.102 0.405 0.975", "H -0.763 0.600 1.614", "H -0.830 1.015 -0.565", "H -2.679 -0.370 0.355", "H -2.423 -0.420 -1.154", "H -1.184 -0.960 -3.064", "H -0.103 0.022 -2.570", "H -0.475 -1.428 1.195", "H -1.589 -1.240 2.283"]}, "notes_on_the_results": {"doubts": ["The structures' own method gives a barrier 32 kJ/mol lower, so ωB97M-V's own saddle may lie elsewhere."]}, "run_times": ["search by a learned potential (OrbMol-v2) plus a model of solvation, 9 runs (10 to 22 atoms): 33 to 2,384 s each on 16 vCPUs (AMD EPYC, Intel Xeon).", "convergence of saddles, with the descents to their ends, by B3LYP-D4 in C-PCM water, in PySCF, 21 runs (22 atoms): 428 to 2,340 s each on 8 vCPUs (AMD EPYC, Intel Xeon).", "relaxation of the lowest candidates by B3LYP-D4 in C-PCM water, in PySCF, 12 runs (22 atoms): 100 to 582 s each on 8 vCPUs (AMD EPYC, Intel Xeon).", "vibrations by B3LYP-D4 in C-PCM water, in PySCF, 18 runs (22 atoms): 567 to 1,446 s each on 16 vCPUs (AMD EPYC, Intel Xeon).", "def2-TZVPD single points in PySCF, in four functionals in SMD water, and in ωB97M-V also in C-PCM and a vacuum, 30 runs (3 to 22 atoms): 18 to 1,093 s each on 4 vCPUs (AMD EPYC, Intel Xeon).", "search by a learned potential (OrbMol-v2) plus a model of solvation, 4 runs (3 to 10 atoms): 10 to 183 s each on 4 vCPUs (AMD EPYC).", "relaxation of the lowest candidates by B3LYP-D4 in C-PCM water, in PySCF, 6 runs (3 to 13 atoms): 17 to 237 s each on 4 vCPUs (AMD EPYC).", "vibrations by B3LYP-D4 in C-PCM water, in PySCF, 6 runs (3 to 13 atoms): 7 to 226 s each on 4 vCPUs (AMD EPYC, Intel Xeon)."]}